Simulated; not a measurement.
{"formula": "CdZn7Se8", "space_group": "F-43m", "property": "core-level shift in X-ray photoemission", "of": {"line": "Se 3d", "reference": "2H-NbSe₂, in space group 194"}, "method": {"name": "r²SCAN without spin–orbit coupling, with a core electron taken out of one atom in a supercell of 64 atoms, and the valence electrons relaxed (ΔSCF). Our own script subtracts the reference crystal's result", "program": "VASP 6.6.1, with our DFT code and pydefect 0.10.1 for a charged supercell's images", "known_error": "In our tests on 31 lines of mostly covalent crystals with a gap and no oxygen or halogen, it missed the measured shifts by 0.3 eV on average, usually too high, and by about 0.9 in diamond, AlN and ZnS, while in ionic oxides most shifts were about 1 eV too high."}, "notes": ["The hole leaves the supercell charged. The screening part includes a correction of +0.28 eV for its periodic images, with the electrons' permittivity of 6.4 that our DFT code gives in r²SCAN.", "Counted from the valence band's top, as the known error's measurements of such crystals are too, a shift tells as much of that top as of the atom's charge. Counted from the Fermi level, as most spectra are, the line would lie higher by up to that top's real distance from the conduction band. The top is r²SCAN's, whose error differs between kinds of state, so a small shift between two crystals with unlike tops may be the functional's.", "The sites of Se are numbered as the structure lists them, and a value without a site is the mean over its atoms.", "A positive shift is a higher binding energy than the reference's. The initial-state part is from the level's depth in the ground state, and the screening part is positive where the hole is screened less well than in the reference. Satellites, vibrations and surfaces are left out.", "The level's depth is from the crystal's own cell, and the screening part from two runs of the supercell with the same settings, with the hole and without. There the hole's atom is a species of its own, and the others may have softer PAW files.", "The reference was calculated at its measured structure.", "The remaining notes are on the crystal's structure and ground state.", "The gap in r²SCAN is typically 20 to 30% too narrow, by our tests."], "structure": {"cell": {"a": 11.452}, "sites": [["Cd", "4a", 0, 0, 0], ["Zn", "4b", 0.5, 0.5, 0.5], ["Zn", "24g", 0.0007, 0.25, 0.25], ["Se", "16e", 0.3749, 0.3749, 0.3749], ["Se", "16e", 0.8692, 0.8692, 0.8692]], "relaxed_in": "r²SCAN", "starting_structure": "an ordered model of a disordered alloy, made by putting other elements into a structure from the Materials Project or the Crystallography Open Database and relaxing it with the learned potential PET-OMat"}, "values": {"binding_energy_from_the_valence_band_top_eV": 53.41, "binding_energy_shift_eV": 0.31, "initial_state_part_eV": -0.45, "screening_part_eV": 0.76, "binding_energy_from_the_valence_band_top_by_site_eV": {"Se1": 53.5, "Se2": 53.33}, "binding_energy_shift_by_site_eV": {"Se1": 0.4, "Se2": 0.23}, "initial_state_part_by_site_eV": {"Se1": -0.36, "Se2": -0.54}, "screening_part_by_site_eV": {"Se1": 0.76, "Se2": 0.76}, "counted_from": "the valence band's top", "reference_counted_from": "the Fermi level"}, "ground_state": {"method": "r²SCAN", "program": "our DFT code", "energy_above_hull_meV_per_atom": 12, "magnetic_order": "none"}, "run_times": {"this_property": ["Our DFT code, r²SCAN DFPT permittivity and Born charges with their ground state (16 atoms, 4×4×4 k-mesh, further k-points of its own for the field's response): 34 s on 16 vCPUs (AMD EPYC).", "pydefect, image-charge correction: 2 s on 4 vCPUs (AMD EPYC).", "Its runs, timed or not, include those on its reference."]}}